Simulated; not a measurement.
{"formula": "Ge5As2Te8", "space_group": "P-3m1", "property": "relaxed structure and formation energy", "method": {"name": "r²SCAN+rVV10", "program": "dft", "known_error": "On layered crystals in our tests, it missed measured formation enthalpies by 0.08 eV per atom and volumes by 1.9% on average. Its competing phases and elements may have used one too. Put on one zero, their energies agreed within 0.13 meV per atom in nine of ten, but about one magnetic run in fifty ended in another state."}, "notes": ["The values with spin–orbit coupling rest on a further run, with no atom moved. All the others leave it out.", "The hull is built from a list of measured and predicted phases of these elements, in the same method. Most of those were relaxed by a learned potential and then loosely by DFT, which in a few left the potential's cell as it was.", "A label such as Ge1 counts that element's sites, in the structure's order.", "The formation energy is relative to diamond Ge, grey As and trigonal Te."], "caution": "Some of these results are doubtful; see the notes after them.", "values": {"formation_energy_eV_per_atom": -0.012, "energy_above_hull_meV_per_atom": 37, "cohesive_energy_eV_per_atom": 3.11, "band_gap_eV": 0.0, "states_at_fermi_level_per_eV_per_atom": 0.004, "unenhanced_sommerfeld_coefficient_mJ_per_K2_per_mol_of_atoms": 0.01, "density_g_per_cm3": 6.33, "volume_Å3_per_atom": 26.84, "magnetic_order": "none", "formation_energy_with_spin_orbit_eV_per_atom": -0.006, "band_gap_with_spin_orbit_eV": 0.0, "states_at_fermi_level_with_spin_orbit_per_eV_per_atom": 0.006, "dimensions_of_bonding": 2, "is_polar": false, "nearest_neighbours_Å": {"As–Te": 2.84, "Ge–Te": 2.93}, "neighbours": {"Ge1, Ge2 and Ge3": "6 Te at 2.93 to 2.98 Å [GeTe₆ octahedron]", "As": "6 Te (3 at 2.84 and 3 at 3.02 Å)", "Te1 and Te4": "6 Ge at 2.95 to 2.98 Å", "Te2": "3 Ge at 2.93 Å and 3 As at 3.02 Å", "Te3": "3 As at 2.84 Å"}, "lowest_mixture_of_other_formulas": [{"formula": "GeTe", "space_group": "R-3m", "share_of_atoms": 0.533, "formation_energy_eV_per_atom": -0.069, "structure_is_from": "Alexandria"}, {"formula": "Te", "share_of_atoms": 0.267}, {"formula": "GeAs2", "space_group": "Pbam", "share_of_atoms": 0.2, "formation_energy_eV_per_atom": -0.059, "structure_is_from": "the Materials Project"}], "energy_above_that_mixture_meV_per_atom": 37}, "measured": ["Measured: density 6.31 g/cm³ (trigonal, X-ray density).", "Measured: density 6.2 g/cm³ (trigonal, direct measurement)."], "structure": {"cell": {"a": 4.149, "c": 27.005}, "sites": [["Ge", "1a", 0, 0, 0], ["Ge", "2d", "1/3", "2/3", 0.1286], ["Ge", "2d", "1/3", "2/3", 0.7424], ["As", "2c", 0, 0, 0.3884], ["Te", "2c", 0, 0, 0.1922], ["Te", "2d", "1/3", "2/3", 0.3201], ["Te", "2d", "1/3", "2/3", 0.5552], ["Te", "2d", "1/3", "2/3", 0.9359]], "relaxed_in": "r²SCAN+rVV10", "before_relaxation": {"source": "a calculated one from the Materials Project", "space_group": "P-3m1", "cell": {"a": 4.2, "c": 27.231}, "sites": [["Ge", "1a", 0, 0, 0], ["Ge", "2d", "1/3", "2/3", 0.1289], ["Ge", "2d", "1/3", "2/3", 0.7414], ["As", "2c", 0, 0, 0.3898], ["Te", "2c", 0, 0, 0.1927], ["Te", "2d", "1/3", "2/3", 0.3216], ["Te", "2d", "1/3", "2/3", 0.5543], ["Te", "2d", "1/3", "2/3", 0.9359]]}}, "notes_on_the_results": {"notes": ["A learned potential took the relaxation's first steps, and DFT finished it. Its relaxation looked for no distortion of lower symmetry, except any that an order of spins or orbitals brings. A separate calculation of its harmonic phonons, in the same method, gave an imaginary mode. That may mean that the crystal would distort at 0 K, but in a metal or a magnet it can also be only an error of that calculation. These values are for the structure as given.", "The states at the Fermi level are averaged over about 0.1 eV. The mesh of k-points doesn't resolve so few, so they and the Sommerfeld coefficient are only rough.", "Through their 3 As, Te2 and Te3 each share edges with 3 Te, and corners with 9 Te (Te–As–Te 87 to 175°). That count leaves out Ge.", "The strongest bonds, judged by their lengths, form layers, and the shortest contact between those is Te–Te at 3.82 Å.", "Learned potentials relaxed some other structures of this formula and put them higher, and DFT didn't calculate them, so one may still be lower. The nearest is in space group C2/m, and is estimated to lie about 40 meV per atom higher.", "The relaxed crystal is itself among the listed phases, one from the Materials Project, and the Materials Project or the COD lists a sample in its space group.", "No moments survive from a start with parallel spins.", "Any gap is under 0.05 eV, as the valence and conduction bands touch or nearly do.", "With spin–orbit coupling any gap is at most 0.05 eV.", "Its bands, in r²SCAN+rVV10, touch or overlap only slightly, and that functional can close a real gap."]}, "run_times": {"relaxation_and_ground_state": ["r²SCAN+rVV10 single point, 3 runs (15 atoms, 36 k-points): from 5 s (light settings) to 12 s (spin-polarised) on 4 vCPUs (AMD EPYC), summing to 25 s.", "r²SCAN+rVV10 relaxation, 2 runs (15 atoms): 10 s (144 k-points, 5 steps) and 11 s (98 k-points, 7 steps) on 16 vCPUs (AMD EPYC).", "r²SCAN+rVV10 single point with band energies, 7 runs (15 atoms, 144 k-points): from 6 s (bands at 26 k-points) to 21 s (bands at 236 k-points) on 16 vCPUs (AMD EPYC), summing to 66 s.", "r²SCAN+rVV10 single point with density of states (15 atoms, 98 k-points, 784-point k-mesh for the density of states): 14 s on 16 vCPUs (AMD EPYC).", "r²SCAN+rVV10+SOC single point with density of states (15 atoms, 98 k-points, 784-point k-mesh for the density of states): 3.3 min on 16 vCPUs (AMD EPYC).", "r²SCAN+rVV10+SOC single point with band energies (15 atoms, 98 k-points, bands at 9 k-points): 13 s on 16 vCPUs (AMD EPYC).", "Together these used 85 vCPU-minutes."]}}